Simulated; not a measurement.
{"material": "R-3m PdCoO₂(01-12) on Pm-3m LuMg(100)", "family": "joints between two conductors", "design": {"substrate": "LuMg", "film": "PdCoO2", "fit": 1}, "method": "One abrupt interface between two stoichiometric slabs in vacuum, at 0 K, with the film strained to the substrate. Indices are on the axes of each space group's standard setting. Each crystal was relaxed beforehand in r²SCAN+rVV10 in VASP. The learned potential PET-MAD ranked its faces and endings, and with D3 chose the arrangement, and but for magnetic metals and some other magnets set the film's thinning and inner displacements and each slab's far face, which DFT holds as they are. On earlier builds of our DFT code (PAW, 480 eV, dipole correction), r²SCAN+rVV10 first relaxed up to 6 Å on each side of the interface, and the same atoms of each slab alone, for up to three pairs of endings. The values are those of the pair with the highest work of separation less the cost of its two cuts, which is the potential's less what the bare slabs gain in DFT.", "check_against_measurements": {"summary": "The works were compared with published values for 30 pairs. The 6 pairs of solid elements, whose values rest on estimated surface energies, were 0.27 J/m² off (root mean square), but the 24 of a metal on a carbide, nitride or boride, mostly measured as liquid drops and then raised by 28% (the median by which the solid metals' calculated surface energies exceed their liquids' measured surface tensions), were 1.3 J/m² too high on average, and their differences hardly beat predicting none (1.15 against 1.26 J/m²). The work functions of 41 faces, nearly all of elements, were 0.31 eV off, and 0.11 eV too low on average. Works between other compounds, and the distance, are unchecked. About a fifth of the library was added after this comparison: most of its magnets, ordered alloys and semimetals, every crystal of over 24 atoms, and those with Pr, Nd or a noble gas.", "properties": {"work of separation": {"bar": "missed, with an error in a change of 1.18 J/m², against a bar of 0.45 and 1.44 for predicting no change", "least_change_taken_as_resolved": "1.45 J/m²"}, "contact potential": {"bar": "missed, with an error in a change of 0.41 eV, against a bar of 0.30 and 0.82 for predicting no change", "least_change_taken_as_resolved": "0.45 eV"}}}, "warnings": ["Nothing tests how far the two crystals would react in time, or whether this interface could be grown. Other faces, endings or oxygen contents can give very different values."], "caution": "Some of these results are doubtful; see the notes after them.", "substrate": {"formula": "LuMg", "space_group": "Pm-3m", "lattice_lengths_A": [3.71, 3.71, 3.71], "face": "(100)", "cells_in_the_ending": 1, "outer_planes_before_relaxing": "Lu, Mg at 1.9 Å", "on_the_relaxed_bare_face": "each element's outermost atom lies at a depth of 0.0 Å for Lu and 1.8 Å for Mg", "bare_work_function_eV": 3.22}, "film": {"formula": "PdCoO2", "space_group": "R-3m", "lattice_lengths_A": [2.817, 2.817, 17.74], "face": "(01-12)", "cells_in_the_ending": 1, "outer_planes_before_relaxing": "O, PdCo at 0.5 Å, O at 1.1 Å, O at 2.4 Å", "on_the_relaxed_bare_face": "each element's outermost atom lies at a depth of 0.0 Å for O, 0.5 Å for Co and 0.6 Å for Pd", "note": "The lattice lengths are the unstrained crystal's, and the bare levels the strained film's.", "bare_work_function_eV": 5.03}, "fit": "8 cells of PdCoO₂(01-12) on 10 of LuMg(100), with [6-4-21] along [01-1], in 137.6 Å² and 240 atoms; the film is strained by +0.5% and −0.9% in the plane and +0.3% along its normal", "values": {"work_of_separation_J_per_m2": 3.7, "shortest_distance_across_A": 1.99, "contact_potential_eV": 1.8}, "standard_errors": {}, "definitions": {"work_of_separation_J_per_m2": "The energy to part the interface into two relaxed slabs, with the film still strained.", "shortest_distance_across_A": "The shortest distance between an atom of the substrate and one of the film.", "contact_potential_eV": "The film's work function less the substrate's, on the bare faces that join."}, "search": ["the learned potential PET-MAD, with D3's dispersion, relaxed 32 placings of 2 pairs of endings, and has a work of separation of 3.73 J/m² for this one", "LuMg ends, before relaxing and in one cell of its face, in Lu, Mg at 1.9 Å", "PdCoO₂ ends, before relaxing and in one cell of its face, in O, PdCo at 0.5 Å, O at 1.1 Å, O at 2.4 Å"], "other_endings": ["in the same DFT with LuMg ending in Mg, Lu at 1.9 Å, which ranks 1.11 J/m² behind: contact potential +1.49 eV and work of separation 2.58 J/m², with a bare work function of 3.54 eV for LuMg and O–Mg nearest across (its joined cell's furthest atom, of Lu, moved 1.71 Å; less sure, for a rearranged joined cell, the start of a reaction or of mixing, a slab that may have changed form and an unsettled relaxation)"], "bonding": "shortest distance across 1.99 Å (O–Lu, the film's atom first); contacts within 1.17 times their covalent radii and 0.7 Å of both atoms' shortest: O–Lu 13.8 per nm² at 1.99–2.72 Å, Co–Lu 8.0 per nm² at 2.40–2.82 Å, Pd–Lu 6.5 per nm² at 2.46–2.86 Å", "structure": {"cell_A": [[-7.419, 7.419, 0.0], [-11.129, -7.419, 0.0], [0.0, 0.0, 38.4]], "symbols": "Mg Lu Mg Lu Mg Lu Mg Lu Mg Lu Mg Lu Mg Lu Mg Lu Mg Lu Mg Lu Mg Lu Mg Lu Mg Lu Mg Lu Mg Lu Mg Lu Mg Lu Mg Lu Mg Lu Mg Lu Mg Lu Mg Lu Mg Lu Mg Lu Mg Lu Mg Lu Mg Lu Mg Lu Mg Lu Mg Lu Mg Lu Mg Lu Mg Lu Mg Lu Mg Lu Mg Lu Mg Lu Mg Lu Mg Lu Mg Lu O Co Pd O O Co Pd O O Co Pd O O Co Pd O O Co Pd O O Co Pd O O Co Pd O O Co Pd O O Co Pd O O Co Pd O O Co Pd O O Co Pd O O Co Pd O O Co Pd O O Co Pd O O Co Pd O O Co Pd O O Co Pd O O Co Pd O O Co Pd O O Co Pd O O Co Pd O O Co Pd O O Co Pd O O Co Pd O O Co Pd O O Co Pd O O Co Pd O O Co Pd O O Co Pd O O Co Pd O O Co Pd O O Co Pd O O Co Pd O O Co Pd O O Co Pd O O Co Pd O O Co Pd O O Co Pd O O Co Pd O", "substrate_atoms": 80, "positions_from_the_learned_potential_A": [[-12.98, 1.85, 6.65], [-14.84, -0.0, 8.55], [-12.98, 1.85, 10.4], [-14.84, -0.0, 12.21], [-12.98, 1.85, 14.07], [-14.82, 0.06, 15.93], [-12.89, 2.05, 17.78], [-15.05, 0.54, 19.52], [-9.27, -1.86, 6.65], [-11.13, -3.71, 8.55], [-9.27, -1.86, 10.4], [-11.13, -3.71, 12.21], [-9.27, -1.85, 14.07], [-11.21, -3.67, 15.81], [-9.64, -1.77, 17.67], [-11.16, -3.66, 19.95], [-9.27, 1.85, 6.65], [-11.13, -0.0, 8.55], [-9.27, 1.85, 10.4], [-11.13, -0.0, 12.21], [-9.27, 1.85, 14.07], [-11.23, 0.06, 15.86], [-9.35, 1.83, 17.61], [-11.53, 0.11, 19.92], [-9.27, 5.56, 6.65], [-11.13, 3.71, 8.55], [-9.27, 5.56, 10.4], [-11.13, 3.71, 12.21], [-9.27, 5.56, 14.07], [-11.1, 3.75, 15.86], [-9.12, 5.57, 17.57], [-10.75, 3.86, 19.64], [-5.56, -1.86, 6.65], [-7.42, -3.71, 8.55], [-5.56, -1.86, 10.4], [-7.42, -3.71, 12.21], [-5.56, -1.85, 14.07], [-7.48, -3.69, 15.93], [-5.48, -1.9, 17.74], [-7.79, -3.53, 19.42], [-5.56, 1.85, 6.65], [-7.42, -0.0, 8.55], [-5.56, 1.85, 10.4], [-7.42, -0.0, 12.21], [-5.56, 1.85, 14.07], [-7.45, -0.06, 15.9], [-5.52, 1.71, 17.68], [-7.61, -0.1, 19.39], [-5.56, 5.56, 6.65], [-7.42, 3.71, 8.55], [-5.56, 5.56, 10.4], [-7.42, 3.71, 12.21], [-16.69, -1.85, 14.07], [-7.36, 3.66, 15.92], [-16.54, -1.87, 17.76], [-7.03, 3.63, 19.71], [-1.85, 1.85, 6.65], [-3.71, -0.0, 8.55], [-1.85, 1.85, 10.4], [-3.71, -0.0, 12.21], [-1.85, 1.85, 14.07], [-3.67, -0.01, 15.9], [-12.75, -5.69, 17.65], [-3.51, -0.02, 19.66], [-12.98, -1.86, 6.65], [-14.84, -3.71, 8.55], [-12.98, -1.86, 10.4], [-3.71, 3.71, 12.21], [-12.98, -1.85, 14.07], [-14.8, -3.73, 15.92], [-13.0, -1.83, 17.84], [-3.52, 3.36, 19.58], [-9.27, -5.57, 6.65], [-18.55, -0.0, 8.55], [-9.27, -5.57, 10.4], [0.0, 0.0, 12.21], [-9.27, -5.56, 14.07], [-18.48, -0.06, 15.82], [-9.58, -5.5, 17.64], [-7.25, 7.06, 19.84], [-8.86, -5.04, 31.75], [-10.11, -3.82, 31.2], [-14.42, 2.65, 31.17], [-11.08, -5.41, 30.74], [-9.74, -3.76, 29.4], [-10.62, -5.33, 28.89], [-7.84, -3.48, 28.86], [-11.97, -4.12, 28.34], [-10.13, -5.25, 27.06], [-11.48, -4.04, 26.52], [-8.24, -4.98, 26.52], [-12.36, -5.62, 25.97], [-10.99, -3.98, 24.68], [-11.9, -5.53, 24.14], [-9.09, -3.71, 24.12], [-7.2, -3.42, 23.59], [-11.48, -5.44, 22.22], [-6.54, -3.32, 21.72], [-9.48, -5.22, 21.54], [-14.87, 2.42, 20.91], [-15.81, -0.41, 31.75], [-17.07, 0.82, 31.2], [-13.96, -0.13, 31.17], [-6.91, 6.65, 30.74], [-16.69, 0.88, 29.4], [-17.58, -0.7, 28.89], [-14.79, 1.16, 28.86], [-11.51, -6.91, 28.34], [-17.09, -0.62, 27.06], [-11.02, -6.83, 26.52], [-15.19, -0.34, 26.52], [-8.19, 6.44, 25.95], [-10.54, -6.74, 24.67], [-7.75, 6.54, 24.12], [-16.06, 0.96, 24.14], [-14.15, 1.22, 23.61], [-7.36, 6.67, 22.15], [-13.58, 1.3, 21.73], [-16.44, -0.55, 21.82], [-14.47, -0.31, 21.28], [-3.29, -1.33, 31.75], [-4.55, -0.11, 31.2], [-8.86, 6.36, 31.17], [-5.52, -1.7, 30.74], [-4.17, -0.05, 29.4], [-5.06, -1.62, 28.89], [-2.27, 0.23, 28.86], [-6.4, -0.41, 28.34], [-4.57, -1.54, 27.06], [-5.92, -0.33, 26.52], [-2.67, -1.27, 26.52], [-6.8, -1.92, 25.99], [-5.44, -0.26, 24.7], [-6.32, -1.85, 24.18], [-3.55, 0.04, 24.17], [-1.68, 0.33, 23.62], [-5.76, -1.79, 22.37], [-1.31, 0.49, 21.66], [-3.86, -1.57, 21.79], [-2.0, -1.11, 20.79], [-9.32, -2.26, 31.75], [-10.58, -1.04, 31.2], [-7.47, -1.98, 31.17], [-11.54, -2.62, 30.74], [-10.2, -0.98, 29.4], [-11.09, -2.55, 28.89], [-8.3, -0.7, 28.86], [-12.43, -1.34, 28.34], [-10.6, -2.47, 27.06], [-11.95, -1.26, 26.52], [-8.7, -2.19, 26.52], [-12.83, -2.84, 25.96], [-11.45, -1.2, 24.69], [-12.33, -2.78, 24.14], [-9.53, -0.96, 24.24], [-7.66, -0.65, 23.7], [-11.8, -2.75, 22.18], [-7.03, -0.55, 21.83], [-9.73, -2.32, 21.66], [-7.75, -1.99, 20.87], [-15.35, -3.19, 31.75], [-5.47, 5.45, 31.2], [-13.5, -2.91, 31.17], [-6.44, 3.87, 30.74], [-16.23, -1.9, 29.4], [-5.99, 3.94, 28.89], [-14.33, -1.62, 28.86], [-7.33, 5.15, 28.34], [-5.5, 4.02, 27.06], [-6.84, 5.23, 26.52], [-14.73, -3.12, 26.52], [-7.73, 3.66, 25.97], [-6.38, 5.33, 24.67], [-7.29, 3.76, 24.14], [-15.58, -1.82, 24.17], [-13.67, -1.56, 23.6], [-6.91, 3.85, 22.2], [-13.15, -1.51, 21.72], [-4.96, 4.18, 21.81], [-14.15, -2.99, 21.27], [-10.25, 3.3, 31.75], [-11.5, 4.53, 31.2], [-8.39, 3.58, 31.17], [-12.47, 2.94, 30.74], [-11.13, 4.59, 29.4], [-12.02, 3.01, 28.89], [-9.23, 4.87, 28.86], [-5.94, -3.2, 28.34], [-11.52, 3.09, 27.06], [-5.45, -3.12, 26.52], [-9.63, 3.37, 26.52], [-13.76, 2.73, 25.98], [-4.97, -3.05, 24.71], [-13.29, 2.79, 24.16], [-10.49, 4.68, 24.21], [-8.64, 4.97, 23.61], [-12.76, 2.85, 22.35], [-8.2, 5.08, 21.59], [-10.8, 3.04, 21.99], [-8.93, 3.45, 20.82], [-3.76, 1.45, 31.75], [-5.01, 2.67, 31.2], [-1.9, 1.73, 31.17], [-5.98, 1.08, 30.74], [-4.64, 2.73, 29.4], [-5.52, 1.16, 28.89], [-13.87, -4.4, 28.86], [-6.87, 2.37, 28.34], [-5.03, 1.24, 27.06], [-6.38, 2.45, 26.52], [-3.14, 1.52, 26.52], [-7.27, 0.87, 26.01], [-5.92, 2.55, 24.69], [-6.81, 0.96, 24.21], [-4.01, 2.82, 24.19], [-13.25, -4.33, 23.66], [-6.35, 1.07, 22.41], [-12.87, -4.27, 21.73], [-4.52, 1.41, 21.76], [-2.67, 1.67, 20.9], [-9.79, 0.52, 31.75], [-11.04, 1.74, 31.2], [-7.93, 0.8, 31.17], [-12.01, 0.16, 30.74], [-10.67, 1.81, 29.4], [-11.55, 0.23, 28.89], [-8.77, 2.09, 28.86], [-12.9, 1.44, 28.34], [-11.06, 0.31, 27.06], [-12.41, 1.52, 26.52], [-9.17, 0.59, 26.52], [-13.29, -0.06, 25.96], [-11.93, 1.59, 24.71], [-12.8, 0.01, 24.14], [-10.01, 1.88, 24.29], [-8.16, 2.17, 23.7], [-12.22, 0.08, 22.24], [-7.69, 2.19, 21.75], [-10.18, 0.37, 22.0], [-8.38, 0.6, 21.19]], "relaxed_positions_A": [[-12.98, 1.85, 6.65], [-14.84, -0.0, 8.55], [-12.98, 1.85, 10.4], [-14.84, 0.0, 12.21], [-12.98, 1.85, 14.07], [-14.8, 0.11, 15.97], [-12.83, 2.11, 17.9], [-15.04, 0.5, 19.63], [-9.27, -1.86, 6.65], [-11.13, -3.71, 8.55], [-9.27, -1.86, 10.4], [-11.13, -3.71, 12.21], [-9.27, -1.85, 14.07], [-11.19, -3.65, 15.83], [-9.65, -1.73, 17.71], [-11.18, -3.73, 20.11], [-9.27, 1.85, 6.65], [-11.13, -0.0, 8.55], [-9.27, 1.85, 10.4], [-11.13, 0.0, 12.21], [-9.27, 1.85, 14.07], [-11.21, 0.1, 15.87], [-9.35, 1.88, 17.74], [-11.64, 0.04, 20.13], [-9.27, 5.56, 6.65], [-11.13, 3.71, 8.55], [-9.27, 5.56, 10.4], [-11.13, 3.71, 12.21], [-9.27, 5.56, 14.07], [-11.08, 3.74, 15.87], [-9.06, 5.61, 17.52], [-10.49, 4.22, 19.82], [-5.56, -1.86, 6.65], [-7.42, -3.71, 8.55], [-5.56, -1.86, 10.4], [-7.42, -3.71, 12.21], [-5.56, -1.85, 14.07], [-7.47, -3.69, 15.98], [-5.46, -1.94, 17.77], [-7.89, -3.57, 19.51], [-5.56, 1.85, 6.65], [-7.42, -0.0, 8.55], [-5.56, 1.85, 10.4], [-7.42, 0.0, 12.21], [-5.56, 1.85, 14.07], [-7.46, -0.06, 15.95], [-5.53, 1.77, 17.68], [-7.51, -0.12, 19.5], [-5.56, 5.56, 6.65], [-7.42, 3.71, 8.55], [-5.56, 5.56, 10.4], [-7.42, 3.71, 12.21], [-16.69, -1.85, 14.07], [-7.37, 3.64, 15.91], [-16.59, -1.87, 17.68], [-6.92, 3.6, 19.89], [-1.85, 1.85, 6.65], [-3.71, -0.0, 8.55], [-1.85, 1.85, 10.4], [-3.71, 0.0, 12.21], [-1.85, 1.85, 14.07], [-3.69, -0.01, 15.93], [-12.72, -5.68, 17.63], [-3.43, 0.09, 19.67], [-12.98, -1.86, 6.65], [-14.84, -3.71, 8.55], [-12.98, -1.86, 10.4], [-3.71, 3.71, 12.21], [-12.98, -1.85, 14.07], [-14.79, -3.75, 15.94], [-12.97, -1.79, 17.84], [-3.42, 3.45, 19.63], [-9.27, -5.57, 6.65], [-18.55, -0.0, 8.55], [-9.27, -5.57, 10.4], [0.0, 0.0, 12.21], [-9.27, -5.56, 14.07], [-18.47, -0.04, 15.75], [-9.59, -5.55, 17.64], [-7.25, 6.98, 19.94], [-8.92, -5.09, 31.77], [-10.17, -3.87, 31.22], [-14.48, 2.61, 31.19], [-11.14, -5.46, 30.76], [-9.8, -3.81, 29.42], [-10.68, -5.38, 28.91], [-7.9, -3.53, 28.88], [-12.03, -4.17, 28.36], [-10.19, -5.3, 27.08], [-11.54, -4.09, 26.54], [-8.3, -5.02, 26.54], [-12.42, -5.67, 25.98], [-11.04, -4.03, 24.7], [-11.96, -5.59, 24.14], [-9.14, -3.77, 24.15], [-7.26, -3.48, 23.61], [-11.52, -5.48, 22.16], [-6.54, -3.37, 21.73], [-9.48, -5.28, 21.58], [-14.91, 2.37, 20.91], [-15.87, -0.46, 31.77], [-17.13, 0.77, 31.22], [-14.02, -0.18, 31.19], [-6.97, 6.6, 30.76], [-16.75, 0.83, 29.42], [-17.64, -0.75, 28.91], [-14.85, 1.11, 28.88], [-11.56, -6.96, 28.36], [-17.15, -0.66, 27.08], [-11.08, -6.88, 26.54], [-15.25, -0.39, 26.54], [-8.25, 6.39, 25.98], [-10.6, -6.79, 24.69], [-7.82, 6.49, 24.13], [-16.1, 0.91, 24.2], [-14.21, 1.17, 23.66], [-7.41, 6.63, 22.17], [-13.6, 1.26, 21.74], [-16.48, -0.6, 21.89], [-14.53, -0.36, 21.35], [-3.35, -1.38, 31.77], [-4.61, -0.16, 31.22], [-8.92, 6.31, 31.19], [-5.57, -1.75, 30.76], [-4.23, -0.1, 29.42], [-5.12, -1.67, 28.91], [-2.33, 0.18, 28.88], [-6.46, -0.46, 28.36], [-4.63, -1.59, 27.08], [-5.98, -0.38, 26.54], [-2.73, -1.31, 26.54], [-6.87, -1.96, 26.02], [-5.5, -0.31, 24.73], [-6.38, -1.9, 24.21], [-3.59, -0.0, 24.22], [-1.74, 0.28, 23.64], [-5.78, -1.85, 22.44], [-1.35, 0.46, 21.57], [-3.95, -1.52, 21.81], [-2.13, -1.24, 20.74], [-9.38, -2.31, 31.77], [-10.64, -1.09, 31.22], [-7.53, -2.03, 31.19], [-11.6, -2.67, 30.76], [-10.26, -1.02, 29.42], [-11.15, -2.6, 28.91], [-8.36, -0.74, 28.88], [-12.49, -1.39, 28.36], [-10.66, -2.52, 27.08], [-12.0, -1.31, 26.54], [-8.76, -2.24, 26.54], [-12.89, -2.89, 25.99], [-11.5, -1.25, 24.72], [-12.39, -2.82, 24.16], [-9.58, -1.01, 24.28], [-7.72, -0.7, 23.72], [-11.82, -2.78, 22.23], [-6.96, -0.59, 21.84], [-9.71, -2.33, 21.68], [-7.73, -2.02, 20.85], [-15.41, -3.24, 31.77], [-5.53, 5.41, 31.22], [-13.55, -2.96, 31.19], [-6.5, 3.82, 30.76], [-16.29, -1.95, 29.42], [-6.05, 3.89, 28.91], [-14.39, -1.67, 28.88], [-7.39, 5.1, 28.36], [-5.56, 3.97, 27.08], [-6.9, 5.18, 26.54], [-14.79, -3.17, 26.54], [-7.79, 3.61, 26.0], [-6.43, 5.29, 24.7], [-7.35, 3.71, 24.16], [-15.62, -1.87, 24.24], [-13.73, -1.61, 23.66], [-6.91, 3.81, 22.26], [-13.17, -1.55, 21.72], [-4.97, 4.13, 21.9], [-14.2, -3.0, 21.35], [-10.31, 3.25, 31.77], [-11.56, 4.48, 31.22], [-8.45, 3.53, 31.19], [-12.53, 2.89, 30.76], [-11.19, 4.54, 29.42], [-12.08, 2.96, 28.91], [-9.29, 4.82, 28.88], [-6.0, -3.25, 28.36], [-11.58, 3.04, 27.08], [-5.51, -3.17, 26.54], [-9.69, 3.32, 26.54], [-13.82, 2.68, 26.01], [-5.03, -3.1, 24.73], [-13.33, 2.74, 24.18], [-10.54, 4.63, 24.24], [-8.69, 4.91, 23.64], [-12.78, 2.8, 22.38], [-8.21, 5.02, 21.56], [-10.83, 2.97, 21.95], [-8.91, 3.33, 20.88], [-3.82, 1.4, 31.77], [-5.07, 2.62, 31.22], [-1.96, 1.68, 31.19], [-6.04, 1.04, 30.76], [-4.7, 2.68, 29.42], [-5.58, 1.11, 28.91], [-13.93, -4.45, 28.88], [-6.93, 2.32, 28.36], [-5.09, 1.19, 27.08], [-6.44, 2.4, 26.54], [-3.2, 1.47, 26.54], [-7.33, 0.82, 26.04], [-5.97, 2.5, 24.72], [-6.86, 0.91, 24.24], [-4.05, 2.77, 24.24], [-13.3, -4.38, 23.69], [-6.34, 1.02, 22.48], [-12.89, -4.28, 21.7], [-4.56, 1.39, 21.79], [-2.75, 1.71, 20.88], [-9.85, 0.47, 31.77], [-11.1, 1.7, 31.22], [-7.99, 0.75, 31.19], [-12.07, 0.11, 30.76], [-10.73, 1.76, 29.42], [-11.61, 0.18, 28.91], [-8.82, 2.04, 28.88], [-12.96, 1.39, 28.36], [-11.12, 0.26, 27.08], [-12.47, 1.47, 26.54], [-9.22, 0.54, 26.54], [-13.35, -0.11, 25.99], [-11.98, 1.54, 24.74], [-12.86, -0.04, 24.18], [-10.06, 1.85, 24.32], [-8.22, 2.13, 23.72], [-12.25, 0.04, 22.3], [-7.63, 2.12, 21.72], [-10.16, 0.34, 22.07], [-8.37, 0.53, 21.21]], "largest_force_eV_per_A": 0.043}, "notes_on_the_results": {"warnings": ["The 4f electrons of Lu are held in the core, as for a trivalent atom. The earlier builds, which ran the first relaxations and any first HSE06 run, had pslibrary's PAW files with an added f projector that was set by agreement with VASP."]}, "run_times": ["structure search with the learned potential PET-MAD and D3 (240 atoms): 370 s on 16 vCPUs (Intel Xeon).", "r²SCAN+rVV10 relaxation of a slab in our DFT code, 7 runs (80 to 240 atoms): 223 to 10,380 s each on 16 vCPUs (Intel Xeon).", "r²SCAN+rVV10 single point of a slab in our DFT code, 2 runs (240 atoms): 3,730 to 3,888 s each on 60 vCPUs (Intel Xeon).", "r²SCAN+rVV10 single point of a slab in our DFT code, 2 runs (80 atoms): 389 to 506 s each on 16 vCPUs (Intel Xeon).", "r²SCAN+rVV10 relaxation of a slab in our DFT code (160 atoms): 212 s on 16 vCPUs (Intel Xeon).", "r²SCAN+rVV10 single point of a slab in our DFT code (160 atoms): 841 s on 16 vCPUs (AMD EPYC).", "r²SCAN+rVV10 single point of a slab in our DFT code, 3 runs (160 to 240 atoms): 129 to 1,152 s each on 32 vCPUs (AMD EPYC, Intel Xeon).", "r²SCAN+rVV10 single point of a slab in our DFT code, 2 runs (80 atoms): 65 to 93 s each on 16 vCPUs (AMD EPYC, Intel Xeon)."]}